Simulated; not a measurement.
{"formula": "ZrP2S6", "space_group": "Fdd2", "property": "effective masses", "method": {"name": "r²SCAN+rVV10 without spin–orbit coupling or phonons, as the bare bands' conductivity masses, averaged over each edge's carriers at 300 K", "program": "The DFT code and BoltzTraP2 26.3.1"}, "notes": ["A carrier's mass is the harmonic mean over directions.", "The distance to the next band is the least at one k-point, among the states within 0.1 eV of the edge.", "Coordinates of k are in the reciprocal axes of the conventional cell.", "The remaining notes are on the crystal's structure and ground state.", "The gap in r²SCAN+rVV10 is typically 20 to 30% too narrow, by our tests."], "caution": "Some of these results are doubtful; see the notes after them.", "values": {"electron_mass_mₑ": 3.1, "electron_masses_by_direction_mₑ": {"along c": 1.8, "along a": 3.9, "along b": 6.8}, "electron_density_of_states_mass_mₑ": 5.4, "effective_density_of_conduction_states_at_300_K_per_cm3": 3.2e+20, "conduction_bottom_at": "Γ", "distance_to_the_next_conduction_band_eV": 0.0, "hole_mass_mₑ": 2.2, "hole_masses_by_direction_mₑ": {"along c": 1.6, "along a": 2.4, "along b": 3.0}, "hole_density_of_states_mass_mₑ": 5.0, "effective_density_of_valence_states_at_300_K_per_cm3": 2.8e+20, "valence_top_at": "near k = (0.47, 0.3, 0)", "distance_to_the_next_valence_band_eV": 0.12}, "structure": {"cell": {"a": 7.651, "b": 11.427, "c": 21.806}, "sites": [["Zr", "8a", 0, 0, 0], ["P", "16b", 0.1116, 0.062, 0.1613], ["S", "16b", 0.0148, 0.2229, 0.9844], ["S", "16b", 0.006, 0.224, 0.1696], ["S", "16b", 0.0116, 0.2762, 0.3316]], "relaxed_in": "r²SCAN+rVV10", "starting_structure": "a guess, made by putting other elements into another crystal's structure, and relaxing or resizing it with learned potentials"}, "ground_state": {"method": "r²SCAN+rVV10", "program": "dft", "energy_above_hull_meV_per_atom": 16, "magnetic_order": "none"}, "notes_on_the_results": {"notes": ["The remaining notes are on the crystal's structure and ground state.", "The crystal lies 16 meV per atom above another structure of this formula, one from the Materials Project in space group P4_2/m."], "on_the_method": {"known_error": "We have no test on bands as narrow as its electrons', whose masses depend strongly on the functional, and whose real carriers often hop as small polarons, while in our tests the holes' masses of nine semiconductors were 13% off HSE06's."}}, "run_times": {"this_property": ["r²SCAN+rVV10 single point with band energies, 5 runs (18 atoms, 24 k-points): from 9 s (bands at 30 k-points) to 82 s (bands at 194 k-points) on 16 vCPUs (AMD EPYC), summing to 3.9 min.", "r²SCAN+rVV10 single point with band energies (18 atoms, 24 k-points, bands at 2 k-points): 14 s on 4 vCPUs (AMD EPYC).", "BoltzTraP2, band interpolation and Boltzmann transport (18 atoms, 8 bands, 439 irreducible k-points): 4 s on 4 vCPUs (AMD EPYC).", "Together these used 63 vCPU-minutes."]}}